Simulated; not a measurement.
{"formula": "Hf5ZrZn4", "space_group": "P4/mmm", "property": "Bader charges", "method": {"name": "r²SCAN, with Bader's analysis of the density", "program": "our DFT code", "known_error": "In our tests on over 100 crystals, our DFT code's and VASP's mean charges of an element differed by 0.01 e in the median, and by about 0.3 e at most, in perchlorates, where our DFT code's match a calculation with all the electrons."}, "notes": ["Sites are numbered by element in the order of the structure's list, and are given only where an element's atoms differ by 0.05 e or more.", "A Bader charge is not an oxidation state: in a salt it's usually smaller, and in an alloy it also counts how the atoms share the space.", "Our own script averages the atoms' charges, and gives any maximum of the density on a bond between two like atoms of a non-metal or metalloid to those atoms.", "Electrons between the atoms, as in an electride, count as an atom's unless the density has a maximum there.", "The values leave out spin–orbit coupling."], "structure": {"cell": {"a": 3.26, "c": 17.644}, "sites": [["Hf", "1a", 0, 0, 0], ["Hf", "2g", 0, 0, 0.1879], ["Hf", "2g", 0, 0, 0.379], ["Zr", "1d", 0.5, 0.5, 0.5], ["Zn", "2h", 0.5, 0.5, 0.0937], ["Zn", "2h", 0.5, 0.5, 0.2821]], "relaxed_in": "r²SCAN", "starting_structure": "a calculated one from the Alexandria database"}, "values": {"mean_charges_e": {"Hf": 0.77, "Zr": 0.54, "Zn": -1.09}, "charges_of_unlike_sites_e": {"Hf1": 1.06, "Hf2": 1.07, "Hf3": 0.32, "Zn1": -1.07, "Zn2": -1.12}, "mean_basin_volumes_Å3": {"Hf": 18.5, "Zr": 19.4, "Zn": 19.0}}, "ground_state": {"method": "r²SCAN", "program": "our DFT code", "energy_above_hull_meV_per_atom": 56, "magnetic_order": "none"}, "run_times": {"this_property": ["Our DFT code, r²SCAN single point with Bader charges (10 atoms, 484 k-points): 88 s on 4 vCPUs (Intel Xeon)."]}}